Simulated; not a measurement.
{"formula": "Sr3Y2O6", "space_group": "I4/mmm", "property": "elastic stiffness", "method": {"name": "r²SCAN, from the stresses under small strains with the atoms relaxed, at 0 K", "program": "dft", "known_error": "In our tests of r²SCAN on semiconductors and insulators without moments, the bulk modulus was typically 6% from the measured one (167 crystals), and the shear modulus 4%, mostly too high (57)."}, "notes": ["The remaining notes are on the crystal's structure and ground state.", "The gap in r²SCAN is typically 20 to 30% too narrow, by our tests."], "caution": "Some of these results are doubtful; see the notes after them.", "structure": {"cell": {"a": 4.294, "c": 20.371}, "sites": [["Sr", "2a", 0, 0, 0], ["Sr", "4e", 0, 0, 0.1824], ["Y", "4e", 0, 0, 0.4001], ["O", "4e", 0, 0, 0.2966], ["O", "8g", 0, 0.5, 0.0794]], "relaxed_in": "r²SCAN", "starting_structure": "a calculated one from the Open Quantum Materials Database"}, "values": {"bulk_modulus_GPa": null, "shear_modulus_GPa": null, "young_modulus_GPa": null, "poisson_ratio": null, "elastically_stable": null, "elastic_constants_GPa": null, "density_g_per_cm3": 4.74}, "ground_state": {"method": "r²SCAN", "program": "dft", "energy_above_hull_meV_per_atom": 179, "magnetic_order": "none"}, "notes_on_the_results": {"notes": ["A strain of about 1% moves atoms by up to 0.29 Å, and that cell ends about 5 meV per atom below the relaxed crystal. So the crystal is unstable, or only a small barrier keeps it from a lower structure, and there are no reliable elastic constants. Atoms of the site Sr2, counting that element's sites in the structure's order, move furthest, one of them roughly along a, under the strain ε₂ = +1%, ε₅ = −1.5% (x along a and y in the plane of a and b).", "A linear fit to the stresses all the same gives, in GPa, C₁₁ = 137, C₁₂ = 97.1, C₁₃ = 55.6, C₃₃ = 147, C₄₄ = 6.7, C₆₆ = 67.2 (atoms relaxed under strains of about 1%, x along a and y in the plane of a and b). Hill's mean of those gives a bulk modulus of 92.8 GPa and a shear modulus of 21.7 GPa. These numbers may be far off, and don't count as results.", "That fit includes the lower structure's stress, so its numbers aren't this crystal's."]}, "run_times": {"this_property": ["r²SCAN relaxation in a fixed cell for the elastic constants, 2 runs (11 atoms, 100 k-points, 8 steps): 14 to 17 s each on 16 vCPUs (AMD EPYC).", "r²SCAN relaxation in a fixed cell for the elastic constants, 2 runs (11 atoms, 100 k-points): 25 s (5 steps) and 27 s (6 steps) on 4 vCPUs (AMD EPYC).", "Together these used 12 vCPU-minutes."]}}